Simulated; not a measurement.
{"formula": "MnCo2", "space_group": "P-3m1", "property": "plasma frequency and Fermi velocity", "method": {"name": "r²SCAN", "program": "The DFT code and BoltzTraP2 26.3.1", "known_error": "In our tests on 28 metals, its plasma frequencies missed the measured ones by 13% in the median and were mostly too high, most of all in the magnets Fe and FeSn, at 1.7 and 2.6 times the measured."}, "notes": ["BoltzTraP2 interpolated the bands from 619 irreducible k-points. The sums over the Fermi surface are at 300 K, without spin–orbit coupling. The plasma frequency is Drude's, unscreened. All electrons are taken to have one mean free path λ, which isn't calculated. Correlations that make electrons heavier are left out.", "These are the figures of the magnetic order that is given, and can change much with that order.", "The remaining notes are on the crystal's structure and ground state.", "r²SCAN puts the magnetic metals Cr, Fe and Co too low in energy beside many of their compounds, so one that has been made can seem unstable, most of all where that element is among its competing phases.", "r²SCAN can give a metal moments that are too large, or that the real one lacks, and can choose the wrong order.", "r²SCAN's large moments on Mn made several metals' volumes over 5% too large in our tests."], "caution": "The crystal's structure or ground state is in some doubt; see the notes after the results.", "values": {"plasma_frequency_eV": 6.2, "rms_fermi_velocity_1e5_m_per_s": 5.46, "resistivity_times_mean_free_path_1e-16_ohm_m2": 8.86, "lowest_plasma_frequency_eV": 6.17, "highest_plasma_frequency_eV": 6.28, "resistivity_times_mean_free_path_along_best_axis_1e-16_ohm_m2": 8.85, "resistivity_times_mean_free_path_along_worst_axis_1e-16_ohm_m2": 8.89, "spin_polarisation_of_current_percent": 57}, "structure": {"cell": {"a": 4.022, "c": 2.535}, "sites": [["Mn", "1a", 0, 0, 0], ["Co", "2d", "1/3", "2/3", 0.3563]], "relaxed_in": "r²SCAN", "starting_structure": "a calculated one from the Alexandria database"}, "ground_state": {"method": "r²SCAN", "program": "dft", "energy_above_hull_meV_per_atom": 108, "magnetic_order": "ferromagnetic"}, "notes_on_the_results": {"notes": ["The plasma frequency is 6.17 eV in the ab plane and 6.28 along c, with a root mean square of 6.20.", "The resistivity times λ is 8.85 × 10⁻¹⁶ Ω m² in the ab plane and 8.89 along c, with a harmonic mean of 8.86.", "The mean plasma frequency is 5.50 eV for the majority spin and 2.86 eV for the minority spin, which add in squares. In these sums the two spins have 0.15 and 0.44 states per eV and atom, with root-mean-square velocities of 9.67 and 2.91 × 10⁵ m/s. With one relaxation time, the current's spin polarisation is 57%, in favour of the majority spin.", "The remaining notes are on the crystal's structure and ground state.", "The crystal lies 108 meV per atom above another structure of this formula, one from our own calculations in space group Cmmm."]}, "run_times": {"this_property": ["r²SCAN single point with band energies (3 atoms, 6,561 k-points, bands at 224 k-points, spin-polarised): 18 s on 4 vCPUs (AMD EPYC).", "r²SCAN single point with band energies, 2 runs (3 atoms, 6,561 k-points, spin-polarised): 10 s (bands at 320 k-points) and 11 s (bands at 619 k-points) on 16 vCPUs (AMD EPYC).", "BoltzTraP2, band interpolation and Boltzmann transport, 2 runs (3 atoms, 8 bands): 20 s (224 irreducible k-points) and 20 s (619 irreducible k-points) on 4 vCPUs (AMD EPYC).", "Together these used 9.5 vCPU-minutes."]}}